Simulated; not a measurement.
{"formula": "AgTiF6", "space_group": "P-1", "property": "infrared spectrum", "method": {"name": "r²SCAN, from the harmonic vibrations at Γ and the Born charges, with those charges from Berry phases, and with the electronic permittivity in HSE06", "program": "dft", "known_error": "In our tests of r²SCAN on 200 measured infrared and Raman lines of 41 crystals, half of the frequencies were within 1.6% and nine in ten within 7%, soft ones worst, but no intensity was compared with a measurement; none of those tests was on a magnet."}, "notes": ["In our tests HSE06's electronic permittivity was 5% below the measured one in MnO, and 7 to 25% below PBEsol+U's in four oxides.", "By symmetry, the optical modes are 9Ag, seen in Raman spectra alone; and 12Au, seen in infrared spectra alone.", "The lines are at their harmonic, transverse frequencies. Stability away from Γ wasn't calculated. Intensities are areas, averaged over directions and for a mole of the formula as it's written. A relative one has the largest as 100, and is null where symmetry forbids the line. Only the main shares of the kinetic energy are given. A line with no motion named may still stretch bonds.", "The remaining notes are on the crystal's structure and ground state.", "r²SCAN can choose the wrong magnetic order, or give one to a crystal that really has none."], "caution": "Some of these results are doubtful; see the notes after them.", "structure": {"cell": {"a": 5.07, "b": 5.2, "c": 5.788, "alpha": 93.59, "beta": 116.8, "gamma": 119.23}, "sites": [["Ag", "1a", 0, 0, 0], ["Ti", "1g", 0, 0.5, 0.5], ["F", "2i", 0.1271, 0.3988, 0.2635], ["F", "2i", 0.1506, 0.2946, 0.7118], ["F", "2i", 0.474, 0.8818, 0.7291]], "relaxed_in": "r²SCAN", "starting_structure": "a measured one from the Crystallography Open Database"}, "values": {"infrared_active_lines": 12, "strongest_line_cm-1": 471, "its_intensity_km_per_mol": 1326, "total_intensity_km_per_mol": 4389, "highest_polar_longitudinal_frequency_cm-1": 743, "lines": [{"frequency_cm-1": 92, "symmetry": "Ag", "relative_intensity": null, "raman_active": true, "kinetic_energy": "F 100%", "motion": "turns TiF₆ groups"}, {"frequency_cm-1": 95, "symmetry": "Au", "relative_intensity": 6, "raman_active": false, "kinetic_energy": "F 81%, Ag 18%", "motion": "bends TiF₆ groups"}, {"frequency_cm-1": 118, "symmetry": "Ag", "relative_intensity": null, "raman_active": true, "kinetic_energy": "F 100%", "motion": "turns TiF₆ groups"}, {"frequency_cm-1": 131, "symmetry": "Au", "relative_intensity": 6, "raman_active": false, "kinetic_energy": "Ag 54%, F 38%"}, {"frequency_cm-1": 151, "symmetry": "Au", "relative_intensity": 9, "raman_active": false, "kinetic_energy": "F 61%, Ag 33%"}, {"frequency_cm-1": 159, "symmetry": "Au", "relative_intensity": 1, "raman_active": false, "kinetic_energy": "F 96%", "motion": "bends TiF₆ groups"}, {"frequency_cm-1": 187, "symmetry": "Ag", "relative_intensity": null, "raman_active": true, "kinetic_energy": "F 100%", "motion": "turns TiF₆ groups"}, {"frequency_cm-1": 187, "symmetry": "Au", "relative_intensity": 7, "raman_active": false, "kinetic_energy": "F 62%, Ag 21%, Ti 17%", "motion": "bends TiF₆ groups"}, {"frequency_cm-1": 226, "symmetry": "Au", "relative_intensity": 13, "raman_active": false, "kinetic_energy": "F 75%, Ti 21%", "motion": "bends TiF₆ groups"}, {"frequency_cm-1": 269, "symmetry": "Ag", "relative_intensity": null, "raman_active": true, "kinetic_energy": "F 100%", "motion": "bends TiF₆ groups"}, {"frequency_cm-1": 270, "symmetry": "Au", "relative_intensity": 6, "raman_active": false, "kinetic_energy": "F 62%, Ti 35%", "motion": "bends TiF₆ groups"}, {"frequency_cm-1": 281, "symmetry": "Ag", "relative_intensity": null, "raman_active": true, "kinetic_energy": "F 100%", "motion": "bends TiF₆ groups"}, {"frequency_cm-1": 296, "symmetry": "Ag", "relative_intensity": null, "raman_active": true, "kinetic_energy": "F 100%", "motion": "bends TiF₆ groups"}, {"frequency_cm-1": 350, "symmetry": "Au", "relative_intensity": 7, "raman_active": false, "kinetic_energy": "F 44%, Ti 33%, Ag 23%", "motion": "bends TiF₆ groups"}, {"frequency_cm-1": 362, "symmetry": "Au", "relative_intensity": 6, "raman_active": false, "kinetic_energy": "F 53%, Ti 27%, Ag 20%", "motion": "bends TiF₆ groups"}, {"frequency_cm-1": 379, "symmetry": "Ag", "relative_intensity": null, "raman_active": true, "kinetic_energy": "F 100%", "motion": "stretches Ti–F antisymmetrically"}, {"frequency_cm-1": 468, "symmetry": "Au", "relative_intensity": 98, "raman_active": false, "kinetic_energy": "F 72%, Ti 28%", "motion": "stretches Ti–F antisymmetrically"}, {"frequency_cm-1": 471, "symmetry": "Au", "relative_intensity": 100, "raman_active": false, "kinetic_energy": "F 75%, Ti 24%", "motion": "stretches Ti–F antisymmetrically"}, {"frequency_cm-1": 499, "symmetry": "Ag", "relative_intensity": null, "raman_active": true, "kinetic_energy": "F 100%", "motion": "stretches Ti–F antisymmetrically"}, {"frequency_cm-1": 605, "symmetry": "Au", "relative_intensity": 72, "raman_active": false, "kinetic_energy": "F 54%, Ti 45%", "motion": "stretches Ti–F antisymmetrically"}, {"frequency_cm-1": 629, "symmetry": "Ag", "relative_intensity": null, "raman_active": true, "kinetic_energy": "F 100%", "motion": "stretches Ti–F symmetrically"}]}, "ground_state": {"method": "r²SCAN", "program": "dft", "energy_above_hull_meV_per_atom": 0, "magnetic_order": "antiferromagnetic"}, "notes_on_the_results": {"notes": ["The second strongest line, at 468 cm⁻¹, is 98% as strong as the strongest, so a small error could make them change places.", "The Born charges, as means over directions and each element's atoms, are 2.53 for Ag, 5.27 for Ti and −1.30 for F.", "The remaining notes are on the crystal's structure and ground state.", "Without a U, the gap in r²SCAN of a compound with moments on an open d shell can be several times too narrow."]}, "run_times": {"this_property": ["r²SCAN finite-difference Γ-point phonons with their ground state (16 atoms, 108 k-points, spin-polarised): 23 min on 16 vCPUs (AMD EPYC).", "r²SCAN single point with Berry-phase polarisation, 25 runs (16 atoms, 245 k-points, spin-polarised): 1.7 to 2.7 min each on 16 vCPUs (AMD EPYC), summing to 59 min.", "HSE06 single point (16 atoms, 40 k-points, spin-polarised): 44 s on 16 vCPUs (AMD EPYC).", "HSE06 DFPT permittivity and Born charges with their ground state (16 atoms, 40 k-points, 48-point k-mesh for the field's response in a reduced basis, 18-point k-mesh for the exact exchange in that response, spin-polarised): 62 min on 32 vCPUs (AMD EPYC).", "Together these used 55 vCPU-hours."]}}